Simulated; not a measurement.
{"step": "(CH3)3CNH2* → CH3C(CH2)(CH3)NH2* + H*", "covered_by": "Me-amd*, 4 in the cell, or 2.5 a nm²", "abbreviations": {"Me-amd": "N,N'-dimethylacetamidinate, C4H9N2"}, "face": "Rh(111)", "about": "Part of a network of reactions for the thermal atomic layer deposition of Rh on itself. The slab was cut from the crystal at rev-vdW-DF2's lattice (a = 3.811 Å), and is 6.6 Å thick, with its lowest 50% of atoms held. In rev-vdW-DF2's tests of this slab with Cl, CO and an adatom, a finer k-mesh than the energies' moved an energy of adsorption by up to 0.01 eV (0.6%), a wider cell (where the site was the same) by 0.04 eV (2.1%), and more held layers by 0.06 eV (3.0%), where the percentages are of those energies' mean size. The clean slab has no moment in rev-vdW-DF2, but r²SCAN+rVV10 has a magnetic state that is 3 meV an atom lower, which isn't used.", "method": "Plane-wave PAW DFT in our DFT code. rev-vdW-DF2 made the structures and vibrations, from starts that learned potentials proposed, and r²SCAN+rVV10, optB88-vdW and RPBE are single points on those structures. optB88-vdW is close kin to rev-vdW-DF2, so their agreement shows little. RPBE has no dispersion, so it binds large fragments too weakly, to the slab and to each other. A star marks what is adsorbed. Energies are electronic, with no zero-point energy unless they say so. PET-MAD ran with D3 dispersion. The slab is Rh100, with its lowest 50 atoms held, in a cell of 1.57 nm² by 25 Å, with a dipole correction. Its k-mesh is 2×2 shifted for structures and 3×3 for energies, which are extrapolated from a Gaussian smearing of 0.2 eV. Each energy had a search for lower electronic states. rev-vdW-DF2's also tested for a magnet, and the other methods have spin only where it found one. In a bond or a structure the slab's atoms are marked (s) and the layer's (l), and z is from the slab's highest atom under the layer alone. Atoms count as bonded within 1.22 times the sum of their covalent radii plus 0.1 Å, and hollows of different stacking aren't told apart. Wavenumbers are with the slab held still, so by the reduced mass the stretch of a bond to one of its atoms is too low, by up to about half where that atom is much the lighter. The layer is held still too, so the stretch of a heavy atom's bond to one of its light atoms can be several times too low. The layer's copies are spectators, and whatever the equation names is added to them. Every structure has that same count, which stay whole on the slab but are arranged anew, and its energy is taken against the layer alone, as its own search arranged it, which needn't be the lowest way. What is added can squeeze the spectators into the rest of a small cell, which can cost more than on a wide face at this coverage. Only a metal atom that is added, bare or in a complex, may bond to spectators, and not if one of its ligands is their like. Any other bond to one counts as another species, and so as another step. Whether such a layer would form, or last at a process's temperature, isn't tested here. Each reactant and product is at its lowest found, in a cell of its own with the whole layer.", "the_layer_alone_in_rev-vdW-DF2": {"copies_by_their_bonds": {"N to 1 Rh (×2)": 4}}, "search": "The learned potential PET-MAD began 18 scans and 40 guesses with the bonds half made, tried tops in 64 further arrangements of the spectators, and refined the lowest. DFT tried 3 of its lowest paths, and a lower one may exist. Moves between sites, of the spectators too, are taken to be faster than the step.", "known_errors": ["Against 15 barriers of small molecules on Ru, Rh, Ir and NiAl, derived from measurements (three are those of functionals that match molecular beams, one of them RPBE), the mean absolute error was 0.41 eV (46% of the mean size) in rev-vdW-DF2, 0.50 (55%) in r²SCAN+rVV10, 0.35 (39%) in optB88-vdW and 0.16 (18%) in RPBE. On average rev-vdW-DF2 put the 7 from the gas 0.56 eV (77%) too low, the 5 splittings on the surface 0.29 eV (31%) too low and the 3 recombinations 0.28 eV (22%) too high. In rev-vdW-DF2, 29 differences between them of over 0.2 eV (0.87 on average) were 58% off, and 86% had the right sign. So rev-vdW-DF2 missed our pass mark (0.2 eV and 25%, with differences under 50% off and 85% right in sign). RPBE met it. Trends between faces are barely tested. No measured case had a halogen, a precursor or a large ligand, or was on Mo or a silicide.", "That check is of clean faces. Among spectators only two values were checked, water's binding among O on Ru and CO's barrier to burning among O on Rh (with 0.44 of a layer, against the measured 0.5), and the mean absolute error was 0.18 eV (20% of the mean size) in rev-vdW-DF2, 0.33 (37%) in r²SCAN+rVV10, 0.18 (21%) in optB88-vdW and 0.27 (30%) in RPBE. These are too few for a pass.", "A lower arrangement may exist. A fragment that is no step's reactant has seldom had such a start.", "Of 161 random states and tops on covered faces, a search twice as long from another seed found one lower by over 0.1 eV for 29 (18%), by 1.12 eV at most, and only a higher one for 25. It found one for 1 of the 2 that had none.", "In 14 random cases with no spin in the narrower cells, VASP's r²SCAN+rVV10 gave the saddles' heights over their two ends within 0.008 eV of this program's on average (1.0% of their mean size), and 0.04 eV at worst."], "outcome": "The top is a saddle that was converged on DFT's forces, with a negative curvature along its mode. DFT relaxations from its two sides gave the structures before and after it. Those could stop at 0.05 eV/Å, so either may be a shelf and no true minimum.", "top_above_the_reactants_eV": {"covered": {"rev-vdW-DF2": 0.71, "r²SCAN+rVV10": 0.69, "optB88-vdW": 0.84, "RPBE": 0.96, "range": "0.27 eV, 34% of their mean size (0.15 eV without RPBE)"}, "clean": {"rev-vdW-DF2": 0.64, "r²SCAN+rVV10": 0.6, "optB88-vdW": 0.75, "RPBE": 0.92}}, "top_above_the_free_molecule_eV": {"covered": {"rev-vdW-DF2": -0.35, "r²SCAN+rVV10": -0.66, "optB88-vdW": -0.4, "RPBE": 2.02, "range": "2.68 eV, 313% of their mean size (0.31 eV without RPBE)", "signs": "differ, but only by RPBE's"}, "clean": {"rev-vdW-DF2": -0.8, "r²SCAN+rVV10": -1.06, "optB88-vdW": -0.75, "RPBE": 0.6}}, "rise_of_the_top_from_the_clean_face_eV": {"rev-vdW-DF2": 0.45, "r²SCAN+rVV10": 0.4, "optB88-vdW": 0.35, "RPBE": 1.42, "range": "1.07 eV, 163% of their mean size (0.10 eV without RPBE)", "signs": "agree"}, "rates": {"about": "By transition-state theory, at kT/h over the highest in free energy of the top and the two sides, with no tunnelling, diffusion or count of equivalent paths. Where two fragments meet, a constant is per site, and is to be multiplied by both coverages. The adsorbate's atoms vibrate harmonically on a rigid slab, with imaginary modes and those under 50 cm⁻¹ raised to that, which understates the entropy of what is loosely bound. They leave out the layer's own vibrations and the entropy of its arrangements. The products apart have no energy here, so no rise to them is counted.", "°C": [200, 300, 400], "forward": {"rev-vdW-DF2_zero_point_change_to_the_top_eV": -0.15, "rev-vdW-DF2_prefactor_over_the_top_at_300_°C_per_s": "2.1e+12", "log10_rate_constant_per_s": {"rev-vdW-DF2": [6.3, 7.4, 8.2], "r²SCAN+rVV10": [6.5, 7.6, 8.3], "optB88-vdW": [5.0, 6.3, 7.2], "RPBE": [3.7, 5.2, 6.3], "range": [2.8, 2.4, 2.0], "range_without_RPBE": [1.5, 1.3, 1.1]}}, "from_the_gas": {"about": "Of an ideal gas that is trapped at every collision, and then either leaves or takes this step, on 15 sites a nm². It assumes a free way to where the path begins, which may be a ready hole in the layer, so the real chance may be orders of magnitude lower.", "collisions_per_site_and_s_at_10_Pa": [9400.0, 8600.0, 7900.0], "log10_chance_per_collision_if_the_way_in_is_free": {"rev-vdW-DF2": [-1.4, -2.1, -2.5], "r²SCAN+rVV10": [0.0, -0.1, -0.4], "optB88-vdW": [-0.9, -1.6, -2.1], "RPBE": [-26.6, -22.9, -20.3], "range": [26.6, 22.8, 19.9], "range_without_RPBE": [1.4, 2.0, 2.1]}}}, "in_rev-vdW-DF2": {"apart": {"(CH3)3CNH2*": "N to 1 Rh", "H*": "H to 3 Rh"}, "along_the_path": {"before": {"eV_against_the_top_on_the_structures_mesh": -0.73, "parting_C10–H11_Å": 1.11, "bonded": "N to 1 Rh"}, "top": {"eV_against_the_top_on_the_structures_mesh": 0.0, "parting_C10–H11_Å": 1.53, "bonded": "C to 1 Rh; H to 1 Rh; N to 1 Rh"}, "after": {"eV_against_the_top_on_the_structures_mesh": -0.6, "parting_C10–H11_Å": 2.57, "bonded": "C to 1 Rh; H to 3 Rh; N to 1 Rh"}}, "at_the_top": {"bonds_to_the_slab_Å": {"C10–Rh(s)": [2.21], "H11–Rh(s)": [1.61], "N14–Rh(s)": [2.14]}, "own_bonds_Å": {"C1–C5": 1.52, "C5–C6": 1.54, "C5–C10": 1.52, "C5–N14": 1.49}, "bader_charge_e": 0.08, "bader_charges_e": {"C1": 0.0, "C5": 0.34, "C6": 0.01, "C10": -0.12, "N14": -0.97}, "work_function_eV": {"the_layer_alone": 3.09, "with_it": 2.89}, "wavenumbers_cm-1": "916i 92 123 133 165 225 232 255 293 388 393 425 453 528 588 623 762 778 903 909 934 979 1021 1053 1085 1118 1178 1217 1305 1337 1355 1379 1404 1419 1438 1442 1571 1944 2815 2866 2923 2955 2985 2993 2997 3005 3160 3363", "to_the_nearest_spectators_Å": ["H15–N(l) 1.94", "H12–H(l) 2.02", "H13–H(l) 2.23"], "structure_Å": "C1 0.00 0.00 3.19; H2 0.85 0.41 3.76; H3 -0.09 0.56 2.24; H4 -0.92 0.16 3.77; C5 0.21 -1.48 2.91; C6 0.43 -2.23 4.25; H7 1.30 -1.82 4.78; H8 -0.45 -2.12 4.90; H9 0.60 -3.30 4.07; C10 -0.95 -2.13 2.17; H11 -1.57 -0.97 1.39; H12 -1.85 -2.18 2.79; H13 -0.68 -3.18 1.94; N14 1.44 -1.64 2.08; H15 1.85 -2.58 2.23; H16 2.15 -0.96 2.35; Rh(s) -1.21 -1.72 0.02; Rh(s) 1.47 -1.68 -0.06; N(l) 3.13 -4.02 2.05; H(l) -3.08 -0.72 3.49; H(l) -1.17 -4.84 3.35"}}, "notes": ["Some of the clean face's values are from a cell of another width.", "In RPBE the reactant lies above the free molecule at this structure, so barriers and rates from that state mean little there."], "doubts": ["The barrier to getting through the layer from the gas has no estimate here, and may be what limits this step."], "run_times": ["a search for a fragment's layers with the learned potential PET-MAD (220 atoms): 6,507 s on 16 vCPUs (AMD EPYC).", "anneals by molecular dynamics, and relaxations with a learned potential, and not DFT (160 atoms): 91 s on one shared H100.", "relaxations with a learned potential, and not DFT (160 atoms): 2 s on one shared H100.", "rev-vdW-DF2 relaxation of a slab in our DFT code, 4 runs (160 atoms): 304 to 665 s each on 16 vCPUs (AMD EPYC).", "rev-vdW-DF2 single point on a slab in our DFT code, with a search for lower electronic states, 3 runs (160 to 176 atoms): 145 to 1,406 s each on 16 vCPUs (AMD EPYC, Intel Xeon).", "a search for a fragment's poses with the learned potential PET-MAD (116 atoms): 995 s on 16 vCPUs (Intel Xeon).", "a search for a step's saddles with the learned potential PET-MAD, 2 runs (116 to 176 atoms): 1,296 to 2,525 s each on 16 vCPUs (AMD EPYC).", "a search for a fragment's poses among spectators with the learned potential PET-MAD (176 atoms): 1,168 s on 16 vCPUs (Intel Xeon).", "rev-vdW-DF2 search for a saddle and its ends in our DFT code, with the learned potential PET-MAD choosing the steps (176 atoms): 1,954 s on 16 vCPUs (AMD EPYC).", "r²SCAN+rVV10 single point on a slab in our DFT code, with a search for lower electronic states, 2 runs (160 to 176 atoms): 426 to 495 s each on 16 vCPUs (AMD EPYC, Intel Xeon).", "optB88-vdW single point on a slab in our DFT code, with a search for lower electronic states, 2 runs (160 to 176 atoms): 123 to 156 s each on 16 vCPUs (AMD EPYC).", "RPBE single point on a slab in our DFT code, with a search for lower electronic states, 2 runs (160 to 176 atoms): 136 to 175 s each on 16 vCPUs (AMD EPYC, Intel Xeon).", "rev-vdW-DF2 force constants of an adsorbate by finite differences in our DFT code, 3 runs (176 atoms): 1,102 to 1,225 s each on 16 vCPUs (AMD EPYC)."]}